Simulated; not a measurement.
{"formula": "PdTaF6", "space_group": "I4/mmm", "property": "refractive index and optical absorption", "method": {"name": "r²SCAN by independent particles, moved to HSE06's gap, without excitons, local fields, phonons or spin–orbit coupling", "program": "dft", "known_error": "We have no test on magnets, and in our tests on 54 other crystals with direct gaps over 1.2 eV, it missed the refractive index measured below the gap by 3% on average."}, "notes": ["Spin–orbit coupling, which is left out, may change the gap and this spectrum.", "The onsets share the error of HSE06's gap. In our one test on a magnet of a 4d or 5d metal HSE06's gap was about 2 eV wider than the measured one, and in 44 magnetic insulators of 3d metals it missed by 0.7 eV on average.", "Coordinates of k are in the reciprocal axes of the conventional cell.", "The remaining notes are on the crystal's structure and ground state.", "r²SCAN can choose the wrong magnetic order, or give one to a crystal that really has none."], "caution": "Some of these results are doubtful; see the notes after them.", "values": {"refractive_index_at_long_wavelengths": 1.46, "electronic_permittivity": 2.15, "refractive_index_at_589_nm": 1.49, "refractive_index_at_589_nm_by_polarisation": {"across c": 1.48, "along c": 1.49}, "birefringence_at_long_wavelengths": 0.005, "birefringence_at_589_nm": 0.001, "abbe_number": 26, "onset_of_direct_absorption_at_1_per_μm_eV": 3.16, "onset_above_band_gap_eV": 0.19, "onset_of_direct_absorption_at_10_per_μm_eV": 5.02, "direct_absorption_at_589_nm_per_μm": 0, "efficiency_of_an_ideal_solar_cell_0.5_μm_thick_by_direct_absorption_percent": 1.6}, "structure": {"cell": {"a": 6.246, "c": 8.263}, "sites": [["Pd", "2a", 0, 0, 0], ["Ta", "2b", 0, 0, 0.5], ["F", "4e", 0, 0, 0.2676], ["F", "8h", 0.2848, 0.2848, 0]], "relaxed_in": "r²SCAN", "starting_structure": "a calculated one from the Alexandria database"}, "ground_state": {"method": "r²SCAN", "program": "dft", "energy_above_hull_meV_per_atom": 103, "magnetic_order": "ferromagnetic", "kind_of_order_is_decided_in_this_method": false}, "notes_on_the_results": {"notes": ["Every transition is moved up by 2.23 eV, which makes the least direct gap 3.16 eV, as in HSE06. The band gap in HSE06 is 2.97 eV, and without phonons nothing is absorbed between the two.", "The transition across r²SCAN's least direct gap, at a point near k = (0.42, 0, 0), is weak: its Kane energy 2|p|²/m is 0.01 eV, as a mean over polarisations (0.02 across c and 0.00 along c). No transition at that point up to 3.0 eV higher has a mean Kane energy of 1 eV.", "Some polarisation reaches 1 per μm at 3.16 eV, and at 3.36 eV all of them do, a spread of 0.20 eV. By axis, it is first reached at 3.16 eV across c and 3.36 eV along c.", "Up to 10 eV, the mean ε₂, smoothed by 0.1 eV, has peaks of 0.36 at 3.3 eV, 0.58 at 5.1 eV, 2.0 at 5.7 eV and 0.74 at 9.0 eV.", "Sunlight (AM1.5G) offers 2.0 mA/cm² above the band gap of 2.97 eV, of which a film 500 nm thick on a mirror, with no reflection at its front, absorbs 0.7 by direct transitions. With only the radiative loss of a perfect absorber with that gap, a film's efficiency would be 1.6%. That is as uncertain as the absorption near the edge.", "The shift exceeds the gap that it corrects, so the strength of the absorption near the edge is uncertain. Where that absorption is strong, the index is uncertain too, even at long wavelengths. In a magnet one shift for all transitions is crude, and those within an ion's own shell, which colour many such crystals, are missing.", "The remaining notes are on the crystal's structure and ground state.", "The crystal's relaxation began in space group Fm-3m with 8 atoms in the primitive cell, and didn't keep that symmetry.", "The magnetic order is undecided, since the lowest states are too close to rank with confidence.", "The gap depends on the order: in r²SCAN and on the same k-points, another state, with opposed spins and no net moment, has a gap that is 0.06 eV wider.", "Without a U, the gap in r²SCAN of a compound with moments on an open d shell can be several times too narrow."]}, "run_times": {"this_property": ["HSE06 single point with band energies (8 atoms, 75 k-points, bands at 6 k-points, spin-polarised): 23 s on 16 vCPUs (AMD EPYC).", "r²SCAN single point with independent-particle optics (8 atoms, 6×6×6 k-mesh, 79 bands, k·p interpolation between the k-points, spin-polarised): 1.8 min on 4 vCPUs (Intel Xeon).", "r²SCAN single point with independent-particle optics (8 atoms, 6×6×6 k-mesh, 1 k-point for the optics, 22 empty bands, spin-polarised): 47 s on 4 vCPUs (Intel Xeon).", "Together these used 16 vCPU-minutes."]}}